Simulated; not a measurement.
{"formula": "RaLa3Ni2O8", "space_group": "Amm2", "property": "effective masses", "method": {"name": "r²SCAN+U without spin–orbit coupling or phonons, as the bare bands' conductivity masses, averaged over each edge's carriers at 300 K", "program": "The DFT code and BoltzTraP2 26.3.1", "known_error": "We have no test on magnets, whose masses depend strongly on the functional and the U."}, "notes": ["A carrier's mass is the harmonic mean over directions.", "The distance to the next band is the least at one k-point, among the states within 0.1 eV of the edge.", "A density-of-states mass is that of one band with both spins which would hold as many carriers.", "Spin–orbit coupling on its heavy atoms can change the masses markedly.", "The moments are held in their order, which a real crystal may have lost at 300 K. Another order, even of nearly the same energy, can halve or double a heavy mass.", "Values are capped at 50 mₑ. A heavier mass is only rough, and the interpolation's noise can make it far too light.", "These masses can depend strongly on the U, and with the same U two codes differed by a quarter in one of our tests. Real carriers in such a crystal may hop as small polarons, which are left out.", "Coordinates of k are in the reciprocal axes of the conventional cell.", "The remaining notes are on the crystal's structure and ground state.", "Nearly all the compounds of Ra from which the hull is built are copies of like elements' compounds, so a missing competing phase is likelier than usual.", "In our tests on oxides of divalent Mn or Ni, the gap in r²SCAN with a U was mostly too narrow, by up to 1.8 eV.", "r²SCAN+U can choose the wrong magnetic order, or give one to a crystal that really has none."], "caution": "Some of these results are doubtful; see the notes after them.", "structure": {"cell": {"a": 5.515, "b": 5.469, "c": 12.919}, "sites": [["Ra", "2a", 0, 0, 0], ["La", "2a", 0, 0, 0.2812], ["La", "2b", 0.5, 0, 0.5089], ["La", "2b", 0.5, 0, 0.7848], ["Ni", "2a", 0, 0, 0.6442], ["Ni", "2b", 0.5, 0, 0.1431], ["O", "2a", 0, 0, 0.4686], ["O", "2a", 0, 0, 0.7995], ["O", "2b", 0.5, 0, 0.3283], ["O", "2b", 0.5, 0, 0.9709], ["O", "8f", 0.2642, 0.2517, 0.1531]], "relaxed_in": "r²SCAN+U (U = 2.4 eV on Ni)", "starting_structure": "a guess, made by putting other elements into another crystal's structure, with its cell estimated from like compounds, by learned potentials and a fit to DFT's volumes"}, "values": {"electron_mass_mₑ": 0.42, "electron_masses_by_direction_mₑ": {"along b": 0.16, "along a": 1.2, "along c": "over 50"}, "electron_density_of_states_mass_mₑ": 1.2, "effective_density_of_conduction_states_at_300_K_per_cm3": 3.1e+19, "conduction_bottom_at": "zone-boundary point k = (0, 0.5, 0.5)", "distance_to_the_next_conduction_band_of_its_spin_eV": 3.15, "distance_to_the_conduction_bottom_of_the_other_spin_eV": 1.67, "hole_mass_mₑ": 1.4, "hole_masses_by_direction_mₑ": {"along c": 0.99, "along b": 1.1, "along a": 5.8}, "hole_density_of_states_mass_mₑ": 2.5, "effective_density_of_valence_states_at_300_K_per_cm3": 9.8e+19, "valence_top_at": "zone-boundary point k = (0.5, 0, 1)", "distance_to_the_next_valence_band_of_its_spin_eV": 0.07, "distance_to_the_valence_top_of_the_other_spin_eV": 0.42}, "ground_state": {"method": "r²SCAN+U", "program": "dft", "energy_above_hull_meV_per_atom": 36, "magnetic_order": "ferromagnetic", "kind_of_order_is_decided_in_this_method": false}, "notes_on_the_results": {"notes": ["Electrons, whose edge lies at the zone-boundary point k = (0, 0.5, 0.5): 0.16 mₑ along b, 1.20 along a and 580 along c, with a harmonic mean of 0.42. Their density-of-states mass, that of one band with both spins which would hold as many carriers as all their valleys do, is 1.16 mₑ. At the edge's own wavevector, the next band of its spin lies 3.35 eV higher. Among the states within 0.1 eV of the edge, that vertical distance falls to about 3.15 eV. The other spin's edge lies about 1.67 eV higher.", "The gap of these bands, 0.47 eV, is well under HSE06's, 1.36, but HSE06 can overstate the gaps of such compounds, so either may be the nearer.", "The real crystal may be a metal, without these band edges.", "The remaining notes are on the crystal's structure and ground state.", "The magnetic order is undecided, since the lowest states are too close to rank with confidence."]}, "run_times": {"this_property": ["r²SCAN+U single point with band energies, 7 runs (14 atoms, 200 k-points, spin-polarised): from 43 s (bands at 62 k-points) to 2.4 min (bands at 248 k-points) on 16 vCPUs, summing to 7.5 min.", "BoltzTraP2, band interpolation and Boltzmann transport (14 atoms, 4 bands, 816 irreducible k-points): 26 s on 4 vCPUs (Intel Xeon).", "Together these used 2.0 vCPU-hours."]}}